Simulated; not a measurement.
{"formula": "AuS", "space_group": "C2/m", "property": "Mössbauer parameters", "of": {"nucleus": "197Au"}, "method": {"name": "r²SCAN+rVV10", "program": "dft", "known_error": "Those of linear gold(I) were 11 to 38% too small, and those of square-planar gold(III) up to 1.9 mm/s off, most of all where the measured one is near zero."}, "notes": ["Spin–orbit coupling is left out, which can move the gradients at and beside Au. In our tests it moved some heavy elements' by next to nothing, and Bi's in Bi₂Se₃ by over half.", "The line was fitted to shifts from −1.47 to +2.45 mm/s, so one outside that range may be further off."], "caution": "The crystal's structure or ground state is in some doubt; see the notes after the results.", "structure": {"cell": {"a": 8.185, "b": 3.503, "c": 6.198, "beta": 103.95}, "sites": [["Au", "2a", 0, 0, 0], ["Au", "2d", 0, 0.5, 0.5], ["S", "4i", 0.1454, 0, 0.7252]], "relaxed_in": "r²SCAN+rVV10", "starting_structure": "a calculated one from the Open Quantum Materials Database"}, "values": {"sites": {"Au1": {"isomer_shift_mm_per_s": null, "quadrupole_splitting_mm_per_s": -5.44, "Vzz_1e21_V_per_m2": -51.2, "asymmetry": 0.0, "Vzz_axis": "towards a neighbouring S"}, "Au2": {"isomer_shift_mm_per_s": null, "quadrupole_splitting_mm_per_s": 2.53, "Vzz_1e21_V_per_m2": 23.2, "asymmetry": 0.4, "Vzz_axis": "at 88° to its shortest bond (to S)"}}}, "ground_state": {"method": "r²SCAN+rVV10", "program": "dft", "energy_above_hull_meV_per_atom": 0, "magnetic_order": "none"}, "notes_on_the_results": {"notes": ["The parameters are for atoms at rest. Velocities are for the γ ray of 77.3 keV. The splitting has the sign of eQVzz, for the ground level's tabulated quadrupole moment Q of +547 mb (Stone, IAEA, INDC(NDS)-0833, 2021). A site's number counts its element's sites in the structure's order.", "At Au1 the isomer shift comes out as +2.57 mm/s.", "At Au2 the isomer shift comes out as +2.21 mm/s.", "By Löwdin's projections in the DFT code, Au1's d orbitals hold 9.65 electrons, and dxy + dx²−y² − (dxz + dyz)/2 − dz² is +0.26, with z along the axis of Vzz; Au2's d orbitals hold 9.38 electrons, and dxy + dx²−y² − (dxz + dyz)/2 − dz² is −0.44, with z along the axis of Vzz. These counts move charge from anions to cations, so they compare only between sites with like neighbours, and to about 0.03 electron. A positive imbalance makes Vzz more positive, but uneven p orbitals, which aren't counted, often outweigh it.", "The isomer shift is against a source in Pt, from the density at the nucleus by a straight line that is fitted to the measured shifts of 12 sites. It misses those by nearly a fifth of their range, so the shift isn't given as a value.", "The remaining notes are on the crystal's structure and ground state.", "At its size, the gap in r²SCAN+rVV10 is typically 20 to 40% too narrow, by our tests, and can be under half the real one."]}, "run_times": {"this_property": ["r²SCAN+rVV10 single point with electric field gradients (4 atoms, 480 k-points): 10 s on 4 vCPUs (Intel Xeon).", "r²SCAN+rVV10 single point (4 atoms, 480 k-points): 13 s on 4 vCPUs (AMD EPYC).", "Together these used 92 vCPU-seconds."]}}